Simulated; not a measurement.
{"formula": "TiPd12Au3", "space_group": "P4/mmm", "property": "electric field gradients and quadrupole couplings", "method": {"name": "r²SCAN", "program": "dft", "known_error": "In our tests on 74 crystals, none a known magnet or with a U, 83 quadrupole couplings lay typically 10% from the measured ones, but small ones can be far off, and in four salts with nearly degenerate d orbitals Fe's Mössbauer splittings were mostly 1.6 to 3 times too large."}, "notes": ["Spin–orbit coupling is left out, which can move the gradients at and beside Au. In our tests it moved some heavy elements' by next to nothing, and Bi's in Bi₂Se₃ by over half.", "The gradients are those of the magnetic state, whose order, uneven filling of the orbitals or slight distortion can give a site a gradient or an asymmetry that the structure's symmetry forbids. An NQR line leaves out the hyperfine field of that order, which would split it."], "caution": "Some of these results are doubtful; see the notes after them.", "structure": {"cell": {"a": 3.943, "c": 15.802}, "sites": [["Ti", "1a", 0, 0, 0], ["Pd", "1c", 0.5, 0.5, 0], ["Pd", "1d", 0.5, 0.5, 0.5], ["Pd", "2h", 0.5, 0.5, 0.2462], ["Pd", "4i", 0, 0.5, 0.1179], ["Pd", "4i", 0, 0.5, 0.374], ["Au", "1b", 0, 0, 0.5], ["Au", "2g", 0, 0, 0.2473]], "relaxed_in": "r²SCAN", "starting_structure": "a calculated one from the Alexandria database"}, "values": {"sites": null}, "ground_state": {"method": "r²SCAN", "program": "dft", "energy_above_hull_meV_per_atom": 15, "magnetic_order": "ferromagnetic", "kind_of_order_is_decided_in_this_method": false}, "notes_on_the_results": {"notes": ["The gradients are for atoms at rest. Vzz is the tensor's principal value of largest size, in 10²¹ V/m², and η its asymmetry. C_Q is the size of eQVzz/h, for ¹⁹⁷Au, which has spin 3/2 and Q = +547 mb (Stone, IAEA, INDC(NDS)-0833, 2021). A site's number counts its element's sites in the structure's order. None is given as a value, since a gradient at Au didn't settle.", "The gradient at Au1 didn't settle, since its Vzz of about −0.03 changes by 0.13 on a coarser mesh of k-points.", "At Au2, Vzz = +2.54 along c and η = 0, so ¹⁹⁷Au has C_Q = 33.7 MHz and its NQR line at 16.8 MHz.", "By Löwdin's projections, Au2's d orbitals hold 9.72 electrons, and dxy + dx²−y² − (dxz + dyz)/2 − dz² is 0.00, with z along the axis of Vzz. These counts move charge from anions to cations, so they compare only between sites with like neighbours, and to about 0.03 electron. A positive imbalance makes Vzz more positive, but uneven p orbitals, which aren't counted, often outweigh it.", "Vzz at other sites: Ti −0.59, Pd1 −7.39, Pd2 +3.51, Pd3 +2.73, Pd4 −4.28, Pd5 +2.73.", "At another element's site that isn't called unsure, a coarser mesh of k-points may change the gradient by up to a quarter, or by 0.04 × 10²¹ V/m² where it is small.", "The remaining notes are on the crystal's structure and ground state.", "The magnetic order is undecided, since the lowest states are too close to rank with confidence. DFT often gives a metal weak moments that the real one lacks, so this one's may not be real."]}, "run_times": {"this_property": ["r²SCAN single point with electric field gradients, 2 runs (16 atoms, spin-polarised, 800 eV cutoff): 79 s (392 k-points) and 2.9 min (768 k-points) on 16 vCPUs (AMD EPYC).", "r²SCAN single point (16 atoms, 1,152 k-points, spin-polarised): 90 s on 16 vCPUs (AMD EPYC).", "Together these used 91 vCPU-minutes."]}}